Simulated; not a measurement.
{"formula": "Au8In2Ga", "space_group": "Immm", "property": "optical response and colour of a metal", "method": {"name": "r²SCAN", "program": "dft", "known_error": "In our tests on 21 metals, its reflectance near 633 nm missed the measured one by 4 percentage points in the median, but by 19 to 28 in copper, TiN and AuAl₂, and in an earlier test by 38 in VN."}, "notes": ["The spectrum is that of independent particles, without local fields or spin–orbit coupling. The free electrons' damping isn't calculated, but taken as 0.1 eV. The transitions between bands are smeared by 0.1 eV, and their lifetimes, which would smooth peaks and dips, are left out.", "A reflectance is a flat surface's at normal incidence, and the colour is that of its mirror reflection in daylight. They and ε are means over polarisations. The film is free-standing and has that mean ε, and the sunlight is AM1.5G. The sphere is far smaller than the wavelength, and a value for a range is a mean over photon energy.", "r²SCAN puts the filled d bands of Au too high, so any transitions from them begin too low, in a true metal by some tenths of an eV.", "The lowest plasmon is taken as the first energy at which ε₁ rises through zero with an ε₂ under 2, or under 5 if that zero is sharp."], "caution": "The crystal's structure or ground state is in some doubt; see the notes after the results.", "structure": {"cell": {"a": 4.58, "b": 6.641, "c": 13.468}, "sites": [["Au", "4g", 0, 0.24, 0], ["Au", "4i", 0, 0, 0.1866], ["Au", "8l", 0, 0.2338, 0.3648], ["In", "4j", 0.5, 0, 0.3241], ["Ga", "2b", 0, 0.5, 0.5]], "relaxed_in": "r²SCAN", "starting_structure": "a calculated one from the Alexandria database"}, "values": {"unscreened_plasma_energy_of_free_electrons_eV": 6.79, "least_unscreened_plasma_energy_over_polarisations_eV": 5.65, "polarisation_of_plasmon_and_onset": "along a", "lowest_plasmon_eV": null, "interband_onset_eV": null, "reflectance_percent": {"450 nm": 65, "550 nm": 68, "633 nm": 70, "650 nm": 70}, "permittivity_at_633_nm": {"ε1": -14, "ε2": 18}, "interband_ε2": {"0.5 eV": 73, "0.75 eV": 52, "1 eV": 32, "1.25 eV": 20, "1.5 eV": 21, "2 eV": 17, "3 eV": 8.0, "5 eV": 4.2}, "plasmonic_quality_−ε1/ε2_at_633_nm": 0.77, "colour_CIELAB": {"L*": 86, "a*": 0, "b*": 3, "C*": 3}, "sunlight_absorbed_by_an_opaque_piece_percent": 25, "daylight_through_a_10_nm_film_percent": 25, "width_of_hyperbolic_range_eV": 0.0, "absorption_of_a_small_sphere_in_water_um2_per_um3": {"400 to 700 nm": 18, "700 to 1350 nm": 3.3}, "mean_interband_ε2_from_800_to_2500_nm": 36}, "ground_state": {"method": "r²SCAN", "program": "dft", "energy_above_hull_meV_per_atom": 23, "magnetic_order": "none"}, "notes_on_the_results": {"notes": ["The free electrons' plasma energy is 6.79 eV (7.7 along a, 6.8 along b and 5.7 along c). The plasmon is given for light polarised along a, where the crystal conducts best. That polarisation's ε₁ first rises through zero at 5.31 eV, but with an ε₂ of 4.0 that is too damped to count as a plasmon. With such a loss a zero counts only if its width is under a fifth of its energy, and this one's width is 3.59 eV. That polarisation has no plasmon up to 22 eV.", "For light polarised along a, the ε₂ of the transitions between bands is already over 1 at 0.3 eV, the lowest energy that is looked at, so no onset is given.", "At 633 nm, depending on the polarisation, it reflects 72% along a, 70% along b and 69% along c, a contrast of 3 points.", "Between 0.5 and 5 eV, a small sphere of it in water absorbs with its most prominent peak at 4.52 eV, where its cross-section for each volume is 96 μm² per μm³ and ε is −2.2 + 4.5i for the polarisation that absorbs most. The sphere's plasmon needs ε₁ near −3.5 and a small ε₂.", "From 6.18 eV to 7.13 eV, ε₁ is negative for one polarisation and positive for another, and that is the widest of several such stretches. But to count as hyperbolic it has to be larger in size than ε₂ in both, and no such range is 0.05 eV wide. Within that stretch it comes nearest at 6.58 eV, where ε is 0.24 + 4.7i along a, 0.18 + 4.7i along b and −0.25 + 4.6i along c.", "The remaining notes are on the crystal's structure and ground state.", "Started from a learned potential's guess instead, DFT relaxes the crystal into another form, with space group Immm and 19.02 Å³ per atom, which is 4 meV per atom lower."]}, "run_times": {"this_property": ["r²SCAN single point with independent-particle optics (11 atoms, 320 k-points, 160-point k-mesh for the optics, 158 bands, k·p interpolation between the k-points): 2.4 min on 4 vCPUs (AMD EPYC)."]}}